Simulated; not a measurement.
{"formula": "ZnS2O6F2", "space_group": "P-3", "property": "electric field gradients and quadrupole couplings", "method": {"name": "r²SCAN+rVV10", "program": "dft", "known_error": "In our tests on 74 crystals, 83 quadrupole couplings of various elements lay typically 10% from the measured ones, and within 25% four times in five, though small ones can be far off."}, "notes": ["The gradients are for atoms at rest. Vzz is the tensor's principal value of largest size. A coupling is the size of eQVzz/h, for the isotope's tabulated quadrupole moment Q (Stone, IAEA, INDC(NDS)-0833, 2021).", "The remaining notes are on the crystal's structure and ground state.", "The gap in r²SCAN+rVV10 is typically 20 to 30% too narrow, by our tests."], "structure": {"cell": {"a": 4.936, "c": 6.68}, "sites": [["Zn", "1a", 0, 0, 0], ["S", "2d", "1/3", "2/3", 0.2323], ["O", "6g", 0.0656, 0.3668, 0.1819], ["F", "2d", "1/3", "2/3", 0.4653]], "relaxed_in": "r²SCAN+rVV10", "starting_structure": "a calculated one from the Alexandria database"}, "values": {"sites": {"Zn": {"Vzz_1e21_V_per_m2": -0.38, "asymmetry": 0.0, "Vzz_axis": "along c", "isotope": "67Zn", "quadrupole_coupling_size_MHz": 1.13, "highest_NQR_line_MHz": 0.34}, "S": {"Vzz_1e21_V_per_m2": 7.88, "asymmetry": 0.0, "isotope": "33S", "quadrupole_coupling_size_MHz": 13.2, "highest_NQR_line_MHz": 6.61}, "O": {"Vzz_1e21_V_per_m2": 13.8, "asymmetry": 0.18, "isotope": "17O", "quadrupole_coupling_size_MHz": 8.56, "highest_NQR_line_MHz": 2.55}, "F": {"Vzz_1e21_V_per_m2": 24.6, "asymmetry": 0.0}}}, "ground_state": {"method": "r²SCAN+rVV10", "program": "dft", "energy_above_hull_meV_per_atom": 0, "magnetic_order": "none"}, "run_times": {"this_property": ["r²SCAN+rVV10 single point with electric field gradients (11 atoms, 288 k-points): 14 s on 4 vCPUs (AMD EPYC)."]}}